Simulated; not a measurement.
{"formula": "CuAu5", "space_group": "Cmmm", "property": "orbital make-up of the electronic states", "method": {"name": "r²SCAN, with Löwdin's projections of the states", "program": "our DFT code", "known_error": "In our tests on 61 crystals, our DFT code and VASP agreed within 0.05 eV on a centre and 1 point on a share nine times in ten, but another choice of orbitals often changes a share by 10 to 60% of itself, and typically moves a centre by 0.1 eV, or by 0.3 for an early metal's d and 0.7 for a metal's p."}, "notes": ["Our DFT code projects the states on free atoms' orbitals, made orthogonal by Löwdin's method, and our own script averages over energy, so counts and shares are approximate.", "A shell's centre is the mean energy of the middle 80% of its filled states, over all its element's atoms, and its marks are the means around their 10% and 90% points. Its count includes its share of the bonds, so a formally empty shell has one too.", "Energies are from the Fermi level, and states are counted down to −12 eV. A shell may have gaps between its marks, so its centre is a mean and needn't be a level. Weight in a distant band can pull a mark far out, and the centre too.", "Densities of states are of both spins, and are converged to about 5%, except beside narrow peaks and in dips. Those at the Fermi level are averaged over about 0.1 eV, so beside a steep edge they take in its tail.", "These states are calculated without spin–orbit coupling, which would split Au 5d."], "caution": "Some of these results are doubtful; see the notes after them.", "structure": {"cell": {"a": 4.042, "b": 12.314, "c": 4.007}, "sites": [["Cu", "2a", 0, 0, 0], ["Au", "2c", 0.5, 0, 0.5], ["Au", "4i", 0, 0.3387, 0], ["Au", "4j", 0, 0.1622, 0.5]], "relaxed_in": "r²SCAN", "starting_structure": "a calculated one from the Alexandria database"}, "values": {"filled_shells": {"Cu 3d": {"electrons_per_atom": 9.8, "centre_eV": -2.3, "lower_mark_eV": -4.0, "upper_mark_eV": -1.7}, "Au 5d": {"electrons_per_atom": 9.8, "centre_eV": -4.47, "lower_mark_eV": -6.5, "upper_mark_eV": -2.3}}, "states_at_the_fermi_level_per_eV_per_atom": 0.28, "mean_states_per_eV_per_atom_in_ranges_from_the_fermi_level": {"−1.5 to 0 eV": 0.28, "−0.3 to 0 eV": 0.26, "0 to 0.3 eV": 0.28, "0 to 1.5 eV": 0.27}, "shares_at_the_fermi_level_percent": {"Au 5d": 27, "Cu 3d": 6, "the rest": 68}, "states_at_the_fermi_level_per_eV_per_atom_of_its_element": {"Cu 3d": 0.092, "Au 5d": 0.09}}, "ground_state": {"method": "r²SCAN", "program": "our DFT code", "energy_above_hull_meV_per_atom": 9, "magnetic_order": "none"}, "notes_on_the_results": {"notes": ["Within 1.5 eV of the Fermi level the density of states, per eV and atom and averaged over about 0.1 eV, is highest (0.32) at the lower end of that range. Within 1.5 eV of the Fermi level it is lowest (0.24) at −0.35 eV.", "The rest of the states lies in shells that aren't named, such as most elements' outer s, or in no orbital, as between the atoms. At the Fermi level it is so large that the named shells are a poor description. Most metals' empty p shells aren't projected on, so their neighbours' counts and shares take in part of that weight.", "The remaining notes are on the crystal's structure and ground state.", "Another structure of this formula, one from Alexandria in space group P4/mmm, lies 8 meV per atom below the crystal."]}, "run_times": {"this_property": ["Our DFT code, r²SCAN single point with density of states (6 atoms, 9×9×9 k-mesh, 4,624-point k-mesh for the density of states): 23 s on 16 vCPUs (AMD EPYC)."]}}